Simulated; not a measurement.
{"formula": "Cd5SeS4", "space_group": "R3m", "property": "point defect", "of": {"defect": "F on Se's site"}, "method": {"name": "HSE06 supercell at one k-point, with the atoms held where r²SCAN+rVV10 left them after a search in PBEsol, and corrected for its size", "program": "VASP 6.6.1, with our DFT code for the band gap and the permittivities, and pydefect 0.10.1 for the correction", "known_error": "Twenty donors' levels were 0.13 eV from measured ones on average, but the eight deeper than 0.1 eV were 0.3 off and the worst 1.2."}, "notes": ["Charges from +1 to −1 were calculated, in a supercell of 70 atoms whose images lie 11.0 Å apart. There, at one k-point, VASP relaxed ten defect structures with PBEsol, and then, with r²SCAN+rVV10, the best at each charge that the defect held. A relaxation stops, often at its first step in the second functional, once it is predicted to gain under 4 meV more in the first or 8 meV in the second, and that gain is counted. One that runs out of steps may have up to 50 meV left. The size correction (after Kumagai and Oba) uses a static permittivity of 9.1 to 9.2 by axis.", "A DX centre isn't ruled out, since the search has missed that deep state of charge −1 in other such donors. Only the nearest neighbours are listed, so longer bonds may be left out.", "A shallow level's depth isn't the hybrid's own, since the model takes its mass and permittivity from the study in r²SCAN.", "The remaining notes are on the crystal's structure and ground state.", "The gap in r²SCAN+rVV10 is typically 20 to 30% too narrow, by our tests."], "structure": {"cell": {"a": 4.171, "c": 51.133}, "sites": [["Cd", "3a", 0, 0, 0], ["Cd", "3a", 0, 0, 0.1965], ["Cd", "3a", 0, 0, 0.3987], ["Cd", "3a", 0, 0, 0.5955], ["Cd", "3a", 0, 0, 0.7976], ["Se", "3a", 0, 0, 0.6471], ["S", "3a", 0, 0, 0.0494], ["S", "3a", 0, 0, 0.2461], ["S", "3a", 0, 0, 0.4483], ["S", "3a", 0, 0, 0.8472]], "relaxed_in": "r²SCAN+rVV10", "starting_structure": "a calculated one from the Alexandria database"}, "values": {"host_band_gap_eV": 1.71, "stable_charges": [1, 0], "transition_levels": [{"charges": "+1/0", "above_valence_band_eV": 1.69, "below_conduction_band_eV": 0.03, "kind": "shallow donor"}]}, "ground_state": {"method": "r²SCAN+rVV10", "program": "our DFT code", "energy_above_hull_meV_per_atom": 7, "magnetic_order": "none"}, "notes_on_the_results": {"notes": ["VASP then ran HSE06 on three of the defect's structures and on the perfect cell, with the atoms held. Those are the states that were stable in r²SCAN or might become so, and the hybrid hasn't tested any other charge. The valence-band top is the perfect cell's highest level, moved by r²SCAN's step from its k-point to the true top, and the gap of 1.7 eV is HSE06's by our DFT code.", "As the Fermi level rises through the gap, the defect's charge goes from +1 to 0. (+1/0) is shallow: no deeper state of its electron was found, and a hydrogen-like model with a calculated band mass of 0.15 free-electron masses binds it by roughly 0.025 eV. No negative state was found to be stable in the gap (though the crossing (+1/−1) lies only 0.05 eV inside the conduction band).", "Counting from the valence-band top, the study from r²SCAN+rVV10's energies, in the same gap, has (+1/−1) at 1.54 eV.", "At a charge of +1, it has 4 Cd at 2.45 to 2.60 Å, where Se had 4 Cd at 2.61 to 2.64 Å."]}, "run_times": {"this_property": ["Our DFT code, r²SCAN single point, 2 runs (10 atoms): 5 s (49 k-points) and 12 s (196 k-points) on 4 vCPUs (Intel Xeon).", "Our DFT code, r²SCAN single point with band energies, 3 runs (10 atoms): from 11 s (100 k-points, bands at 4 k-points) to 26 s (49 k-points, bands at 3 k-points) on 4 vCPUs (Intel Xeon), summing to 53 s.", "Our DFT code, HSE06 single point (10 atoms, 100 k-points): 60 s on 16 vCPUs (Intel Xeon).", "Our DFT code, r²SCAN DFPT Γ-point phonons, permittivity and Born charges with their ground state (10 atoms, 121 k-points, 864-point k-mesh for the field's response in a reduced basis): 24 min on 16 vCPUs (Intel Xeon).", "pydefect, finite-size charge corrections, 11 runs: 2 to 3 s each on 4 vCPUs (Intel Xeon), summing to 24 s.", "Its runs, timed or not, include those on the perfect crystal, and the semilocal search for the defect's structures."]}}